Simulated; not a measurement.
{"formula": "CuInCr4S8", "space_group": "F-43m", "property": "shifts of the vibrations at Γ with pressure", "method": {"name": "harmonic modes at Γ, from force constants by displacements in r²SCAN, in cells with 2% less and more volume, with the shape and atoms relaxed, in the same magnetic order", "program": "The DFT code, with our own scripts for the modes and their slopes", "known_error": "We haven't tested a magnet's slopes against measurement, but in 14 insulators without moments, half of 62 measured slopes, all under 10 cm⁻¹ per GPa, were met within 0.4."}, "notes": ["A Grüneisen parameter is −d ln ν/d ln V, and a slope is that times the frequency over the bulk modulus, both at zero pressure and 0 K.", "In our tests, two codes' Grüneisen parameters differed by up to 0.15 for lines above 170 cm⁻¹, and mostly by up to 0.4 for those from 90 to 150, and none under 90 was compared. For a line near 90 cm⁻¹ that pressure softens fast, they were −5.9 and −4.4.", "Polar modes are taken at their transverse frequencies.", "The magnetic order lowers the symmetry, and so splits some lines. Their means are given.", "The remaining notes are on the crystal's structure and ground state.", "r²SCAN can choose the wrong magnetic order, or give one to a crystal that really has none."], "caution": "The crystal's structure or ground state is in some doubt; see the notes after the results.", "structure": {"cell": {"a": 10.073}, "sites": [["Cu", "4a", 0, 0, 0], ["In", "4c", 0.25, 0.25, 0.25], ["Cr", "16e", 0.6304, 0.6304, 0.6304], ["S", "16e", 0.3897, 0.3897, 0.3897], ["S", "16e", 0.8676, 0.8676, 0.8676]], "relaxed_in": "r²SCAN", "starting_structure": "a calculated one from the Materials Cloud three-dimensional crystals database, as copied in the data set Massive Atomic Diversity"}, "values": {"highest_mode_slope_cm-1_per_GPa": 6.4, "highest_mode_gruneisen_parameter": 1.46, "least_gruneisen_parameter_of_modes_from_50_cm-1": -0.1, "modes": [{"frequency_cm-1": 107, "symmetry": "T2", "allowed_in": "Raman and infrared", "gruneisen_parameter": 0.3, "slope_cm-1_per_GPa": 0.4, "kinetic_energy_and_motion": "In 63%, S 18%"}, {"frequency_cm-1": 116, "symmetry": "T2", "allowed_in": "Raman and infrared", "gruneisen_parameter": 1.8, "slope_cm-1_per_GPa": 2.3, "kinetic_energy_and_motion": "Cu 72%"}, {"frequency_cm-1": 138, "symmetry": "T1", "allowed_in": "neither Raman nor infrared", "gruneisen_parameter": -0.1, "slope_cm-1_per_GPa": -0.2, "kinetic_energy_and_motion": "Cr 57%, S 43%"}, {"frequency_cm-1": 199, "symmetry": "E", "allowed_in": "Raman", "gruneisen_parameter": 0.29, "slope_cm-1_per_GPa": 0.6, "kinetic_energy_and_motion": "Cr 78%, S 22%"}, {"frequency_cm-1": 223, "symmetry": "T2", "allowed_in": "Raman and infrared", "gruneisen_parameter": 1.67, "slope_cm-1_per_GPa": 4.0, "kinetic_energy_and_motion": "Cr 51%, S 33%"}, {"frequency_cm-1": 237, "symmetry": "T1", "allowed_in": "neither Raman nor infrared", "gruneisen_parameter": 1.21, "slope_cm-1_per_GPa": 3.1, "kinetic_energy_and_motion": "S 99%"}, {"frequency_cm-1": 255, "symmetry": "E", "allowed_in": "Raman", "gruneisen_parameter": 1.09, "slope_cm-1_per_GPa": 3.0, "kinetic_energy_and_motion": "S 99%"}, {"frequency_cm-1": 278, "symmetry": "A1", "allowed_in": "Raman", "gruneisen_parameter": 0.64, "slope_cm-1_per_GPa": 1.9, "kinetic_energy_and_motion": "Cr 86%"}, {"frequency_cm-1": 290, "symmetry": "T2", "allowed_in": "Raman and infrared", "gruneisen_parameter": 1.2, "slope_cm-1_per_GPa": 3.8, "kinetic_energy_and_motion": "S 90%"}, {"frequency_cm-1": 303, "symmetry": "E", "allowed_in": "Raman", "gruneisen_parameter": 1.53, "slope_cm-1_per_GPa": 5.0, "kinetic_energy_and_motion": "S 79%, Cr 21%; stretches Cr–S"}, {"frequency_cm-1": 303, "symmetry": "T1", "allowed_in": "neither Raman nor infrared", "gruneisen_parameter": 1.35, "slope_cm-1_per_GPa": 4.5, "kinetic_energy_and_motion": "S 58%, Cr 42%; stretches Cr–S"}, {"frequency_cm-1": 326, "symmetry": "T2", "allowed_in": "Raman and infrared", "gruneisen_parameter": 1.3, "slope_cm-1_per_GPa": 4.6, "kinetic_energy_and_motion": "S 52%, Cr 48%; stretches Cr–S"}, {"frequency_cm-1": 352, "symmetry": "T2", "allowed_in": "Raman and infrared", "gruneisen_parameter": 1.68, "slope_cm-1_per_GPa": 6.5, "kinetic_energy_and_motion": "S 83%"}, {"frequency_cm-1": 375, "symmetry": "A1", "allowed_in": "Raman", "gruneisen_parameter": 1.77, "slope_cm-1_per_GPa": 7.2, "kinetic_energy_and_motion": "S 87%; stretches Cr–S"}, {"frequency_cm-1": 383, "symmetry": "T2", "allowed_in": "Raman and infrared", "gruneisen_parameter": 1.51, "slope_cm-1_per_GPa": 6.3, "kinetic_energy_and_motion": "S 71%, Cr 26%; stretches Cr–S"}, {"frequency_cm-1": 402, "symmetry": "A1", "allowed_in": "Raman", "gruneisen_parameter": 1.46, "slope_cm-1_per_GPa": 6.4, "kinetic_energy_and_motion": "S 99%"}], "bulk_modulus_GPa": 92}, "ground_state": {"method": "r²SCAN", "program": "dft", "energy_above_hull_meV_per_atom": 0, "magnetic_order": "antiferromagnetic"}, "notes_on_the_results": {"notes": ["A separate calculation of its harmonic spectrum, by frozen waves, found no imaginary mode at its own wavevectors.", "The remaining notes are on the crystal's structure and ground state.", "In its magnetic order, a distortion strains the crystal by up to 0.3% and shifts atoms by up to 0.01 Å, which is averaged out in the structure that is given.", "Without a U, the gap in r²SCAN of a compound with moments on an open d shell can be several times too narrow."]}, "run_times": {"this_property": ["r²SCAN relaxation in a fixed cell, 5 runs (28 atoms, 72 k-points, spin-polarised): from 25 s (1 step) to 43 s (4 steps) on 16 vCPUs (AMD EPYC), summing to 2.8 min.", "r²SCAN finite-difference Γ-point phonons with their ground state, 3 runs (28 atoms, 75 k-points, spin-polarised): 8.0 to 11 min each on 16 vCPUs (AMD EPYC), summing to 28 min.", "Together these used 8.3 vCPU-hours."]}}